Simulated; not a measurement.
{"formula": "ScGeTe4", "space_group": "Cmc2_1", "property": "one free layer's structure and bands, and the energy to peel it off the crystal", "method": {"name": "r²SCAN+rVV10", "program": "dft", "known_error": "In our tests its exfoliation energies lay within the wide scatter of measurements for three crystals and 35% under the one measurement for a fourth, and of gapless layers only graphene has been compared, whose work function it put 0.3 eV too low."}, "notes": ["The layer's values leave out spin–orbit coupling.", "The shortest contact between the crystal's layers is Te–Te.", "The layer was relaxed with about 14 Å of vacuum between its images, keeping its symmetry, and wasn't tested for distortions or unstable vibrations. Its cell is converged to about 0.3% by its stress, with any steps made between relaxations in fixed cells.", "The space group and the ground state are the bulk crystal's, as are the sizes of the errors in the later notes, though their warnings about the method hold for the layer too."], "structure": {"free_layer": {"layer_group_in_its_standard_setting": "pm2_1n", "cell": {"a": 3.902, "b": 11.119, "gamma": 90.0}, "columns": ["element", "x", "y", "height_Å"], "atoms": [["Sc", 0.5, 0.5069, -1.511], ["Sc", 0.0, 0.0069, 1.511], ["Ge", 0.0, 0.2157, -0.426], ["Ge", 0.5, 0.7157, 0.426], ["Te", 0.0, 0.4972, -3.774], ["Te", 0.0, 0.7077, -2.442], ["Te", 0.5, 0.2463, -2.238], ["Te", 0.5, 0.9399, -0.545], ["Te", 0.0, 0.4399, 0.545], ["Te", 0.0, 0.7463, 2.238], ["Te", 0.5, 0.2077, 2.442], ["Te", 0.5, 0.9972, 3.774]], "relaxed_in": "r²SCAN+rVV10"}, "bulk_crystal": {"cell": {"a": 3.92, "b": 16.217, "c": 11.223}, "sites": [["Sc", "4a", 0, 0.158, 0], ["Ge", "4a", 0, 0.2724, 0.2126], ["Te", "4a", 0, 0.1163, 0.7419], ["Te", "4a", 0, 0.2145, 0.4358], ["Te", "4a", 0, 0.3994, 0.6977], ["Te", "4a", 0, 0.4813, 0.4872]], "relaxed_in": "r²SCAN+rVV10", "starting_structure": "a calculated one from the Alexandria database"}}, "values": {"exfoliation_energy_meV_per_Å2": 24.2, "exfoliation_energy_meV_per_atom": 89, "layer_band_gap_eV": 0.0, "layer_states_at_fermi_level_per_eV_per_atom": 0.29, "layer_work_function_eV": 5.09, "layer_magnetic_order": "none", "layer_thickness_between_outermost_nuclei_Å": 7.55, "layer_strain_when_freed_percent": {"least": -0.9, "greatest": -0.5}, "layer_spacing_in_the_crystal_Å": 8.11, "shortest_contact_between_layers_Å": 3.78}, "ground_state": {"method": "r²SCAN+rVV10", "program": "dft", "energy_above_hull_meV_per_atom": 52, "magnetic_order": "none"}, "run_times": {"this_property": ["r²SCAN+rVV10 single point, 11 runs (12 atoms): from 12 s (70 k-points, cell with vacuum) to 61 s (560 k-points) on 16 vCPUs (AMD EPYC), summing to 6.3 min.", "r²SCAN+rVV10 relaxation in a fixed cell, 4 runs (12 atoms, 70 k-points, cell with vacuum): from 27 s (5 steps) to 1.9 min (7 steps) on 16 vCPUs (AMD EPYC), summing to 3.5 min.", "r²SCAN+rVV10 single point with band energies (12 atoms, 70 k-points, bands at 72 k-points, cell with vacuum): 43 s on 16 vCPUs (AMD EPYC).", "Together these used 2.8 vCPU-hours."]}}